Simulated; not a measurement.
{"title": "Diffusion of B through Mo₃Si, as an interstitial", "series": ["B in silicides, between the sites", "Light impurities in Mo₃Si, between the sites"], "method": "Plane-wave PAW DFT in VASP 6.6.1, in a neutral periodic cell of the ideal crystal, of fixed size, with no spin–orbit coupling. The supercells have no spin, though PBEsol tested the guest's main structures for a moment. The learned potentials PET-MAD-S 1.6 and PET-OMat-S 1.0 proposed structures and shaped the optimiser's steps, and give none of the values. r²SCAN relaxed them with quicker settings: a coarse 2×2×2 k-mesh, a smearing of 0.2 eV, a cutoff of 400 eV, and softer PAW datasets, some with fewer semicore shells. Those also gave the guest's force constants, by central differences with the host held still. Its final energies are single points at 500 eV, with the recommended or harder datasets, on a 4×4×4 mesh in the coarse mesh's density (Harris's energy), extrapolated from a smearing of 0.1 eV to none. For those each structure was given any symmetry that it had within 0.1 Å, and stretched to those datasets' lattice, which was relaxed at 800 eV. r²SCAN+rVV10, PBEsol and RPBE gave single points at those structures on the coarse mesh, stretched to each one's own lattice (for r²SCAN+rVV10 only to first order, by the pressure), and take r²SCAN's correction for the mesh and its force constants. Each relaxed its own gases and elements.", "search": "Between them the potentials found 10 forms and tried 88 paths. r²SCAN's runs on those that could matter numbered 7 for single points, 2 for relaxations and 2 for searches for saddles. Each new saddle that converged was followed down to its ends. Twenty random cases were searched again, harder and from another seed but with the same potentials. They gave no path that was over 0.02 eV (1%) lower. The guest may push out a host atom that stays near, but the crystal has no other defect. In a real film, grain boundaries are often much faster than the lattice.", "definitions": "A migration barrier is the highest saddle of the lowest path found on which the guest can travel without end in those directions, over its lowest form. Directions are on the conventional cell's three axes. The diffusivity is a lone interstitial's, from harmonic transition-state theory for each hop found, summed over the crystal's network of them. It counts only the guest's own vibrations, and leaves out the host's, tunnelling, recrossing, expansion, melting and changes of phase. The theory fails where a barrier is under a few kT, and an error of 0.1 eV is 0.75 decades at 400 °C. The activation energy and D₀ are those of the tangent to ln D against 1/kT. The permeability is the interstitials' steady flux times a film's thickness, with 1 bar of each named gas on one side and no guest on the other. It assumes a dilute solution, surfaces in equilibrium with the gases, and that no compound of the guest forms, so under a reactive gas it's only a coefficient, to be scaled down to the guest's real activity. A relaxation volume is the defect's swelling of the crystal at a fixed shape: the rise in the cell's pressure times its volume, over the bulk modulus for an even scaling of the perfect crystal. A free crystal's can differ much where the crystal is anisotropic or its atoms shift under pressure, and a small one even in sign. The strain energy is roughly what the even swelling would release, and hasn't been taken off.", "known_errors": "The main method was set against measurements of B, C, N or O in compounds: 1 of its activation energies was off by 8% (0.17 eV too high). That had too few cases for a verdict. Any other quantity here is unchecked. In tests, a still finer mesh moved barriers by up to 0.04 eV (3%) in eight cases, harder datasets at 600 eV by up to 0.01 eV (1%) in six, and a self-consistent density by as much in five. The fine mesh's own correction can be 0.2 eV (about 10%), so the path that the coarse one chose may not be quite the lowest. The cell's size wasn't tested. Relaxation volumes come from the coarse mesh, and were up to 12% off for five interstitials, and probably about 20% for copper's vacancy, though one doubtful test gave 50%. A hop that seemed to lie well under the highest had only one single point, which can miss its top.", "host": {"name": "Mo₃Si", "structure": "Cr₃Si type (A15)", "space_group": "Pm-3n (223)", "r²SCAN lattice constants, Å": [4.89, 4.89, 4.89], "r²SCAN bulk modulus, under a uniform stretch with no relaxation, GPa": 265, "supercell": "128 sites, about 14 Å or more from their images", "formation energy, eV per atom": {"r²SCAN": -0.33, "r²SCAN+rVV10": -0.34, "PBEsol": -0.37, "RPBE": -0.31}, "r²SCAN mean Bader charges, e": {"Mo": 0.2, "Si": -0.61}}, "traps": "In r²SCAN, the Mo vacancy binds this guest by 3.33 eV. In r²SCAN, the Si vacancy binds this guest by 5.25 eV. With vacancies in equilibrium, r²SCAN has at most about 10^-11 of the guests as interstitials at 400 °C. So a measured diffusivity would be that much lower, unless the guest moves faster with vacancies, which wasn't calculated. Such traps lower the effective diffusivity, but not the steady permeation by interstitials.", "values": {"migration barrier in all three dimensions, eV": {"static": {"r²SCAN": 0.39, "r²SCAN+rVV10": 0.38, "PBEsol": 0.34, "RPBE": 0.36}, "with zero-point energies": {"r²SCAN": 0.35, "r²SCAN+rVV10": 0.34, "PBEsol": 0.3, "RPBE": 0.32}}, "agreement": "r²SCAN, r²SCAN+rVV10, PBEsol and RPBE put the lowest static barrier from 0.34 to 0.39 eV, a spread of 13% of r²SCAN's value.", "diffusivity": {"log₁₀ D, with D in m²/s": {"100 °C": {"r²SCAN": -11.5, "r²SCAN+rVV10": -11.5, "PBEsol": -11.1, "RPBE": -11.2}, "400 °C": {"r²SCAN": -9.4, "r²SCAN+rVV10": -9.4, "PBEsol": -9.3, "RPBE": -9.2}, "800 °C": {"r²SCAN": -8.5, "r²SCAN+rVV10": -8.5, "PBEsol": -8.4, "RPBE": -8.4}}, "activation energy at 400 °C, eV": {"r²SCAN": 0.34, "r²SCAN+rVV10": 0.33, "PBEsol": 0.3, "RPBE": 0.31}, "log₁₀ D₀ at 400 °C, with D₀ in m²/s": {"r²SCAN": -6.9, "r²SCAN+rVV10": -6.9, "PBEsol": -7.0, "RPBE": -6.9}}, "log₁₀ of the permeability, in atoms m⁻¹ s⁻¹": {"under B₂H₆ and H₂": {"100 °C": {"r²SCAN": -22.5, "r²SCAN+rVV10": -21.9, "PBEsol": -20.5, "RPBE": -18.7}, "400 °C": {"r²SCAN": 0.0, "r²SCAN+rVV10": 0.3, "PBEsol": 1.0, "RPBE": 2.1}, "800 °C": {"r²SCAN": 10.5, "r²SCAN+rVV10": 10.7, "PBEsol": 11.1, "RPBE": 11.8}}}}, "the lowest form, in r²SCAN": {"form": "The guest lies 1.23 Å from the nearest site, which is one of Si.", "guest's nearest atoms' distances, Å": {"Si": [1.82], "Mo": [1.94, 2.34, 2.34, 2.34]}, "guest's Bader charge, e": -1.4, "guest's Bader volume, Å³": 9.9, "quanta of the guest's vibrations, meV": [44, 59, 128], "relaxation volume, Å³": 10.9, "strain energy of the fixed cell, eV": 0.05, "atoms around the guest (x y z from it, Å)": "Si -1.49 0.00 1.05; Mo 1.81 0.00 -0.71; Mo -0.98 1.22 -1.74; Mo -0.98 -1.22 -1.74; Mo 1.41 0.00 1.87; Mo 0.17 2.32 0.68; Mo 0.17 -2.32 0.68; Si 1.47 2.46 -1.78; Si 1.47 -2.46 -1.78; Mo 1.48 0.00 -3.08; Mo -2.29 -2.48 0.71; Mo -2.29 2.48 0.71"}, "the highest saddle for travel in all three dimensions, in r²SCAN": {"on a hop in which": "the guest moves 1.27 Å", "form": "The guest lies 1.52 Å from the nearest site, which is one of Mo.", "guest's nearest atoms' distances, Å": {"Si": [1.95], "Mo": [1.97, 2.06, 2.21, 2.28]}, "guest's Bader charge, e": -1.05, "guest's Bader volume, Å³": 9.3, "quanta of the guest's vibrations across the path, meV": [59, 99], "relaxation volume, Å³": 10.6, "strain energy of the fixed cell, eV": 0.05, "atoms around the guest (x y z from it, Å)": "Si -1.27 0.56 1.38; Mo 1.86 0.64 -0.08; Mo -1.22 -0.84 -1.44; Mo 0.18 -1.89 1.12; Mo -0.97 1.66 -1.24; Si 1.45 -1.96 -1.30; Mo 1.44 0.51 2.35; Mo 1.43 0.48 -2.51; Mo 0.23 2.94 1.17; Mo -2.27 -1.98 1.16"}, "path": {"about": "These hops can be repeated without end, with any steps between forms that differ by under 0.35 Å, which are taken to have no barrier and aren't listed. Energies here are r²SCAN's with the quicker settings, which can be 0.1 eV or more off, over form A, which is the lowest. A form with no energy wasn't fully relaxed in DFT, and its shape may be a learned potential's.", "forms": {"A": {"energy, eV": 0.0, "form": "The guest lies 1.23 Å from the nearest site, which is one of Si.", "guest's nearest atoms' distances, Å": {"Si": [1.82], "Mo": [1.94, 2.34, 2.34, 2.34]}}, "B": {"energy, eV": 0.13, "form": "The guest lies 1.51 Å from the nearest site, which is one of Mo.", "guest's nearest atoms' distances, Å": {"Mo": [1.94, 1.94, 2.29, 2.36, 2.36], "Si": [2.23, 2.23]}}}, "hops": [{"from": "A", "to": "B", "in which": "the guest moves 1.27 Å", "top, eV": 0.4}, {"from": "B", "to": "A", "in which": "the guest moves 1.27 Å", "top, eV": 0.4}, {"from": "A", "to": "A", "in which": "the guest moves 1.28 Å", "top, eV": 0.29}]}, "run_times": ["a perfect crystal, relaxed in r²SCAN in VASP, 5 runs (1 to 12 atoms): 74 to 553 s each on 32 vCPUs (AMD EPYC, Intel Xeon).", "a perfect crystal, relaxed in PBEsol in VASP, 4 runs (1 to 12 atoms): 35 to 209 s each on 32 vCPUs (AMD EPYC, Intel Xeon).", "a perfect crystal, relaxed in RPBE in VASP, 4 runs (1 to 12 atoms): 33 to 324 s each on 32 vCPUs (AMD EPYC, Intel Xeon).", "a perfect crystal, relaxed in r²SCAN+rVV10 in VASP, 4 runs (1 to 12 atoms): 50 to 400 s each on 32 vCPUs (AMD EPYC, Intel Xeon).", "a reference gas, relaxed in r²SCAN in VASP, with its vibrations, 2 runs (2 to 8 atoms): 197 to 926 s each on 16 vCPUs (AMD EPYC).", "a reference gas, relaxed in PBEsol in VASP, with its vibrations, 2 runs (2 to 8 atoms): 195 to 347 s each on 16 vCPUs (AMD EPYC).", "a reference gas, relaxed in RPBE in VASP, with its vibrations, 2 runs (2 to 8 atoms): 90 to 338 s each on 16 vCPUs (AMD EPYC).", "a reference gas, relaxed in r²SCAN+rVV10 in VASP, with its vibrations, 2 runs (2 to 8 atoms): 550 to 2,376 s each on 16 vCPUs (AMD EPYC).", "single points in r²SCAN and r²SCAN+rVV10 in VASP, with Bader charges by critic2, and r²SCAN's levels on the fine mesh, 5 runs (128 to 129 atoms): 7,957 to 12,492 s each on 32 vCPUs (AMD EPYC, Intel Xeon).", "a PBEsol single point in VASP, on the coarse mesh, 5 runs (128 to 129 atoms): 1,219 to 2,098 s each on 16 vCPUs (AMD EPYC, Intel Xeon).", "a RPBE single point in VASP, on the coarse mesh, 5 runs (128 to 129 atoms): 1,500 to 2,605 s each on 16 vCPUs (AMD EPYC, Intel Xeon).", "a search for forms and paths with the learned potential PET-MAD-S 1.6, which only proposes structures (129 atoms): 1,301 s on 8 vCPUs (AMD EPYC).", "a search for forms and paths with the learned potential PET-OMat-S 1.0, which only proposes structures (129 atoms): 887 s on 8 vCPUs (AMD EPYC).", "the choice of the next runs, with any further paths from the learned potential PET-MAD-S 1.6, 3 runs: 2 s each on 4 vCPUs (AMD EPYC, Intel Xeon).", "a r²SCAN single point in VASP, to screen a proposed structure, 7 runs (129 atoms): 1,191 to 2,439 s each on 16 vCPUs (AMD EPYC, Intel Xeon).", "a r²SCAN relaxation in VASP, with the guest's force constants, 2 runs (129 atoms): 3,476 to 4,432 s each on 32 vCPUs (AMD EPYC).", "a r²SCAN search for a saddle in VASP, with the guest's force constants and a descent to its ends, 2 runs (129 atoms): 4,959 to 6,519 s each on 32 vCPUs (AMD EPYC, Intel Xeon).", "PBEsol single points in VASP, with and without spin, 2 runs (129 atoms): 2,765 to 3,520 s each on 16 vCPUs (AMD EPYC)."]}